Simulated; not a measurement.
{"formula": "Ca2Ni4RuGe3", "space_group": "P-4m2", "property": "Mössbauer parameters", "of": {"nucleus": "99Ru"}, "method": {"name": "r²SCAN", "program": "dft", "known_error": "In our tests its isomer shifts missed 11 measured ones by 0.06 mm/s on average, of a range of 1.9."}, "notes": ["The parameters are for atoms at rest. Velocities are for the γ ray of 89.4 keV. The coupling is eQVzz, for the excited level's tabulated quadrupole moment Q of +231 mb (Stone, IAEA, INDC(NDS)-0833, 2021).", "The hyperfine field rests on the calculated magnetic order, leaves out its orbital and dipolar parts, which can be as large, and isn't given as a value. In our tests on two oxides, with parallel spins, it was 0.9 and 2.9 times the measured one.", "The isomer shift is against Ru metal, from the density at the nucleus by a straight line that is fitted to the measured shifts of 11 sites. Four of those are complex ions, which we calculated in salts of our own choice. We haven't compared this nucleus's calculated couplings with measured ones.", "The gradients are those of the magnetic state, whose order, uneven filling of the orbitals or slight distortion can give a site a gradient or an asymmetry that the structure's symmetry forbids.", "The remaining notes are on the crystal's structure and ground state.", "r²SCAN can give a metal moments that are too large, or that the real one lacks, and can choose the wrong order."], "caution": "The crystal's structure or ground state is in some doubt; see the notes after the results.", "values": {"sites": {"Ru": {"isomer_shift_mm_per_s": -0.16, "quadrupole_coupling_mm_per_s": -0.16, "Vzz_1e21_V_per_m2": -2.1, "asymmetry": 0, "Vzz_axis": "along c", "contact_hyperfine_field_T": null}}}, "structure": {"cell": {"a": 4.011, "c": 9.92}, "sites": [["Ca", "2g", 0, 0.5, 0.2481], ["Ni", "1a", 0, 0, 0], ["Ni", "1b", 0.5, 0.5, 0], ["Ni", "2g", 0, 0.5, 0.6335], ["Ru", "1c", 0.5, 0.5, 0.5], ["Ge", "1d", 0, 0, 0.5], ["Ge", "2g", 0, 0.5, 0.8727]], "relaxed_in": "r²SCAN", "starting_structure": "a calculated one from the Alexandria database"}, "ground_state": {"method": "r²SCAN", "program": "dft", "energy_above_hull_meV_per_atom": 74, "magnetic_order": "antiferromagnetic"}, "notes_on_the_results": {"notes": ["At Ru the calculation gives a contact hyperfine field of size 20.4 T.", "By Löwdin's projections, Ru's d orbitals hold 7.43 electrons, and dxy + dx²−y² − (dxz + dyz)/2 − dz² is −0.20, with z along the axis of Vzz. These counts move charge from anions to cations, so they compare only between sites with like neighbours, and to about 0.03 electron. A positive imbalance makes Vzz more positive, but uneven p orbitals, which aren't counted, often outweigh it.", "The remaining notes are on the crystal's structure and ground state.", "The ground state leaves out spin–orbit coupling, which is strong on Ru, and can change or remove the moments, and with them the order and any gap."]}, "run_times": {"this_property": ["r²SCAN single point with electric field gradients, 2 runs (20 atoms, spin-polarised): 89 s (288 k-points) and 1.7 min (576 k-points) on 16 vCPUs (AMD EPYC).", "r²SCAN single point (20 atoms, 288 k-points, spin-polarised): 98 s on 16 vCPUs (AMD EPYC).", "Together these used 77 vCPU-minutes."]}}